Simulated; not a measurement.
{"material": "CuAu(101) on Ta₂C(0001) (anti-CdI₂ structure)", "family": "metal films on conducting carbides and nitrides", "design": {"metal": "CuAu(101)", "substrate": "Ta2C(0001)"}, "interface": "CuAu(101) on Ta₂C(0001) (anti-CdI₂ structure)", "metal_structure": "L1₀", "model": "A clean film on a clean face, at 0 K. It is strained to a common cell with at least six of its atoms to a layer, and never to a smaller one or a multiple of that, even where the two lattices match, so it usually meets the face at many different sites. The work of adhesion is the work to part them, or twice the metal's surface energy if that is less. The contact angle follows from it by the Young–Dupré equation.", "method": "r²SCAN+rVV10 with PAW at 450 eV, in the DFT code. The learned potential PET-MAD searched for the face's reconstruction and the film's placing, and DFT relaxed the lowest that it found, with the ceramic's lower half held and the film's outer layers rigid. There is no dipole correction. Each material's crystal and surface energy, and an insulator's band edges, were calculated once beforehand, and aren't among this design's timed runs.", "check_against_measurements": {"summary": "The work of adhesion was compared with published wetting, mostly read at second hand (Samsonov 1980, Xiao 1996, Nicholas 1998, Frage 2002, and others). Nearly all is of liquid drops, whose works were divided by 0.78, the median ratio of the liquids' measured tensions to the calculated surface energies. Only six pairs on these crystals were scored, too few for a verdict. Changes between Ag, Cu, Co and Ni on TiN were 0.89 J/m² off, against 1.68 for predicting none. The one change of substrate was 2.7 J/m² off, against a single doubtful angle for Co on ZrN, so the least change is supported only for a change of metal. On TiN and TiC, Ag, Cu, Co and Sn came out 0.5 to 1.2 J/m² too high. Pairs that reacted in the laboratory or were disputed were left out, though some are allowed here, such as Co on TiC. The angle was not scored, and the height is unchecked. Those six are all on the rock salt structure. Two that were found later, Cu on Mo₂C and Ag on Ti₂SnC, were missed by 0.1 and 0.2 J/m². The second was calculated to wet fully, so its value is just twice silver's surface energy. The other structures are unchecked, as are films of Sb, Bi and compounds.", "properties": {"work of adhesion": {"bar": "missed, with an error in a change of 1.30 J/m² where at most 0.45 was allowed, on 4 independent changes where 8 were needed", "least_change_taken_as_resolved": "1.5 J/m²"}}}, "warnings": ["The film is perfectly ordered, and none of its elements is let gather at a face. Its contact angle is only formal."], "work_of_adhesion_J_per_m2": 2.81, "work_to_part_J_per_m2": 4.19, "work_to_part_before_sides_relax_J_per_m2": 4.58, "work_to_part_by_PET_MAD_J_per_m2": 3.52, "given_back_as_sides_relax_J_per_m2": {"film": 0.37, "ceramic": 0.03}, "contact_angle_degrees": 0, "metal_surface_energy_J_per_m2": 1.41, "ceramic_surface_energy_mean_of_both_faces_J_per_m2": 3.41, "first_layer_above_highest_ceramic_atom_angstrom": 2.2, "first_layer_to_nearest_ceramic_atom": {"Au–Ta": {"least_angstrom": 2.7, "mean_angstrom": 2.77, "film_atoms": 8, "film_atoms_near_the_least": 8, "near_means_within_angstrom": 0.35}, "Au–C": {"least_angstrom": 3.55, "mean_angstrom": 3.78, "film_atoms": 8, "film_atoms_near_the_least": 6, "near_means_within_angstrom": 0.35}, "Cu–Ta": {"least_angstrom": 2.6, "mean_angstrom": 2.64, "film_atoms": 8, "film_atoms_near_the_least": 8, "near_means_within_angstrom": 0.35}, "Cu–C": {"least_angstrom": 3.41, "mean_angstrom": 3.55, "film_atoms": 8, "film_atoms_near_the_least": 8, "near_means_within_angstrom": 0.35}}, "in_the_top_angstrom_of_a_cell_of_the_bare_face": "1 Ta", "area_angstrom2": 100.1, "film_principal_strains": [-0.0036, -0.0275], "angle_as_laid_between_film_shortest_in_plane_bond_and_face_shortest_repeat_degrees": 10.9, "k_mesh": [3, 3, 1], "crystals": ["Ta₂C is indexed in P-3m1, with a = 3.103 Å, c = 4.933 Å, as DFT relaxed it. It started from the Crystallography Open Database's entry 8101059, which PET-MAD relaxed first.", "CuAu is indexed in P4/mmm, with a = 2.845 Å, c = 3.533 Å, as DFT relaxed it. It started from the Crystallography Open Database's entry 9004223, which PET-MAD relaxed first."], "structure_relaxed_by_PET_MAD": {"cell_angstrom": [[-4.654, -8.061, 0.0], [10.86, -2.687, 0.0], [0.0, 0.0, 27.565]], "elements": ["Ta", "Ta", "Ta", "Ta", "Ta", "Ta", "Ta", "Ta", "Ta", "Ta", "Ta", "Ta", "C", "C", "C", "C", "C", "C", "C", "C", "C", "C", "C", "C", "Ta", "Ta", "Ta", "Ta", "Ta", "Ta", "Ta", "Ta", "Ta", "Ta", "Ta", "Ta", "Ta", "Ta", "Ta", "Ta", "Ta", "Ta", "Ta", "Ta", "Ta", "Ta", "Ta", "Ta", "C", "C", "C", "C", "C", "C", "C", "C", "C", "C", "C", "C", "Ta", "Ta", "Ta", "Ta", "Ta", "Ta", "Ta", "Ta", "Ta", "Ta", "Ta", "Ta", "Cu", "Cu", "Cu", "Cu", "Cu", "Cu", "Cu", "Cu", "Au", "Au", "Au", "Au", "Au", "Au", "Au", "Au", "Cu", "Cu", "Cu", "Cu", "Cu", "Cu", "Cu", "Cu", "Au", "Au", "Au", "Au", "Au", "Au", "Au", "Au", "Cu", "Cu", "Cu", "Cu", "Cu", "Cu", "Cu", "Cu", "Au", "Au", "Au", "Au", "Au", "Au", "Au", "Au", "Cu", "Cu", "Cu", "Cu", "Cu", "Cu", "Cu", "Cu", "Au", "Au", "Au", "Au", "Au", "Au", "Au", "Au"], "positions_angstrom": [[3.104, -7.166, 5.5], [0.001, -7.166, 5.5], [-3.101, -7.166, 5.5], [4.656, -4.479, 5.5], [1.553, -4.479, 5.5], [-1.55, -4.479, 5.5], [6.207, -7.166, 5.5], [6.207, -1.792, 5.5], [3.104, -1.792, 5.5], [0.001, -1.792, 5.5], [7.758, -4.479, 5.5], [4.656, -9.854, 5.5], [4.655, -8.062, 6.71], [1.552, -8.062, 6.71], [-1.551, -8.062, 6.71], [6.206, -5.375, 6.71], [3.104, -5.375, 6.71], [0.001, -5.375, 6.71], [-3.102, -5.375, 6.71], [7.758, -2.688, 6.71], [4.655, -2.688, 6.71], [1.552, -2.688, 6.71], [-1.551, -2.688, 6.71], [0.001, -0.0, 6.71], [1.551, -6.27, 7.956], [-1.551, -6.27, 7.956], [6.206, -8.957, 7.956], [3.103, -3.583, 7.956], [0.0, -3.583, 7.956], [7.757, -6.27, 7.956], [4.654, -6.27, 7.956], [0.0, -8.957, 7.956], [1.551, -0.896, 7.956], [9.308, -3.583, 7.956], [6.206, -3.583, 7.956], [3.103, -8.957, 7.956], [3.095, -7.159, 10.4], [0.004, -7.165, 10.421], [-3.086, -7.172, 10.4], [4.658, -4.464, 10.41], [1.555, -4.478, 10.406], [-1.545, -4.475, 10.393], [6.212, -7.16, 10.385], [6.199, -1.78, 10.421], [3.116, -1.791, 10.424], [0.011, -1.794, 10.39], [7.764, -4.468, 10.392], [4.659, -9.851, 10.386], [4.663, -8.058, 11.608], [1.548, -8.05, 11.68], [-1.541, -8.061, 11.694], [6.222, -5.375, 11.633], [3.118, -5.376, 11.654], [-0.003, -5.372, 11.666], [7.747, -8.053, 11.629], [7.767, -2.672, 11.645], [4.666, -2.687, 11.685], [1.565, -2.697, 11.661], [9.306, -5.363, 11.646], [6.212, -10.748, 11.631], [1.562, -6.243, 12.914], [-1.591, -6.236, 12.883], [6.189, -8.958, 12.877], [3.122, -3.604, 12.923], [-0.016, -3.559, 12.882], [7.761, -6.269, 12.904], [4.688, -6.296, 12.882], [0.003, -8.958, 12.955], [1.525, -0.914, 12.885], [9.322, -3.568, 12.884], [6.249, -3.605, 12.888], [3.133, -8.92, 12.879], [7.03, -8.008, 15.166], [14.701, -15.264, 15.186], [10.733, -9.194, 15.028], [6.309, -12.686, 15.072], [12.982, -10.362, 15.109], [8.792, -12.884, 15.074], [15.429, -10.599, 15.122], [11.029, -14.088, 15.068], [8.293, -10.278, 15.213], [4.66, -15.031, 15.191], [10.888, -11.628, 15.686], [7.395, -15.046, 15.258], [13.46, -12.97, 15.198], [9.709, -16.274, 15.258], [16.311, -12.982, 15.279], [12.432, -16.309, 15.209], [6.847, -10.516, 17.57], [14.019, -16.92, 17.438], [9.43, -11.163, 17.681], [5.894, -14.903, 17.579], [12.377, -11.955, 17.683], [8.568, -15.581, 17.625], [14.954, -12.561, 17.554], [11.247, -16.247, 17.585], [8.689, -8.627, 17.539], [5.005, -12.356, 17.528], [11.409, -9.365, 17.544], [7.684, -13.033, 17.484], [14.114, -10.034, 17.522], [10.389, -13.709, 17.583], [16.81, -10.689, 17.533], [13.122, -14.459, 17.547], [7.416, -7.936, 19.849], [14.592, -14.318, 19.849], [10.131, -8.608, 19.849], [6.447, -12.303, 19.849], [12.846, -9.28, 19.849], [9.162, -12.974, 19.849], [15.561, -9.951, 19.849], [11.877, -13.646, 19.849], [8.289, -10.455, 19.849], [4.604, -14.15, 19.849], [11.004, -11.127, 19.849], [7.319, -14.822, 19.849], [13.719, -11.799, 19.849], [10.034, -15.494, 19.849], [16.434, -12.47, 19.849], [12.749, -16.165, 19.849], [7.035, -9.654, 22.065], [14.21, -16.036, 22.065], [9.75, -10.326, 22.065], [6.065, -14.02, 22.065], [12.465, -10.998, 22.065], [8.78, -14.692, 22.065], [15.18, -11.669, 22.065], [11.495, -15.364, 22.065], [8.877, -7.807, 22.065], [5.193, -11.501, 22.065], [11.592, -8.478, 22.065], [7.908, -12.173, 22.065], [14.307, -9.15, 22.065], [10.622, -12.845, 22.065], [17.022, -9.822, 22.065], [13.338, -13.517, 22.065]]}, "structure_relaxed_by_DFT": {"cell_angstrom": [[-4.654, -8.061, 0.0], [10.86, -2.687, 0.0], [0.0, 0.0, 27.565]], "elements": ["Ta", "Ta", "Ta", "Ta", "Ta", "Ta", "Ta", "Ta", "Ta", "Ta", "Ta", "Ta", "C", "C", "C", "C", "C", "C", "C", "C", "C", "C", "C", "C", "Ta", "Ta", "Ta", "Ta", "Ta", "Ta", "Ta", "Ta", "Ta", "Ta", "Ta", "Ta", "Ta", "Ta", "Ta", "Ta", "Ta", "Ta", "Ta", "Ta", "Ta", "Ta", "Ta", "Ta", "C", "C", "C", "C", "C", "C", "C", "C", "C", "C", "C", "C", "Ta", "Ta", "Ta", "Ta", "Ta", "Ta", "Ta", "Ta", "Ta", "Ta", "Ta", "Ta", "Cu", "Cu", "Cu", "Cu", "Cu", "Cu", "Cu", "Cu", "Au", "Au", "Au", "Au", "Au", "Au", "Au", "Au", "Cu", "Cu", "Cu", "Cu", "Cu", "Cu", "Cu", "Cu", "Au", "Au", "Au", "Au", "Au", "Au", "Au", "Au", "Cu", "Cu", "Cu", "Cu", "Cu", "Cu", "Cu", "Cu", "Au", "Au", "Au", "Au", "Au", "Au", "Au", "Au", "Cu", "Cu", "Cu", "Cu", "Cu", "Cu", "Cu", "Cu", "Au", "Au", "Au", "Au", "Au", "Au", "Au", "Au"], "positions_angstrom": [[3.104, -7.166, 5.5], [0.001, -7.166, 5.5], [-3.101, -7.166, 5.5], [4.656, -4.479, 5.5], [1.553, -4.479, 5.5], [-1.55, -4.479, 5.5], [6.207, -7.166, 5.5], [6.207, -1.792, 5.5], [3.104, -1.792, 5.5], [0.001, -1.792, 5.5], [7.758, -4.479, 5.5], [4.656, -9.854, 5.5], [4.655, -8.062, 6.71], [1.552, -8.062, 6.71], [-1.551, -8.062, 6.71], [6.206, -5.375, 6.71], [3.104, -5.375, 6.71], [0.001, -5.375, 6.71], [-3.102, -5.375, 6.71], [7.758, -2.688, 6.71], [4.655, -2.688, 6.71], [1.552, -2.688, 6.71], [-1.551, -2.688, 6.71], [0.001, -0.0, 6.71], [1.551, -6.27, 7.956], [-1.551, -6.27, 7.956], [6.206, -8.957, 7.956], [3.103, -3.583, 7.956], [0.0, -3.583, 7.956], [7.757, -6.27, 7.956], [4.654, -6.27, 7.956], [0.0, -8.957, 7.956], [1.551, -0.896, 7.956], [9.308, -3.583, 7.956], [6.206, -3.583, 7.956], [3.103, -8.957, 7.956], [3.092, -7.16, 10.424], [-0.001, -7.168, 10.449], [-3.091, -7.171, 10.421], [4.655, -4.466, 10.431], [1.552, -4.479, 10.426], [-1.55, -4.478, 10.417], [6.21, -7.16, 10.41], [6.2, -1.781, 10.444], [3.115, -1.791, 10.447], [0.006, -1.794, 10.412], [7.76, -4.472, 10.412], [4.656, -9.849, 10.408], [4.661, -8.054, 11.622], [1.547, -8.056, 11.693], [-1.54, -8.065, 11.705], [6.212, -5.371, 11.642], [3.115, -5.377, 11.663], [-0.005, -5.371, 11.671], [7.744, -8.053, 11.639], [7.763, -2.677, 11.651], [4.667, -2.685, 11.702], [1.559, -2.693, 11.664], [9.304, -5.363, 11.648], [6.208, -10.748, 11.64], [1.558, -6.243, 12.909], [-1.592, -6.237, 12.888], [6.183, -8.955, 12.871], [3.111, -3.604, 12.918], [-0.015, -3.565, 12.881], [7.757, -6.264, 12.893], [4.683, -6.284, 12.886], [-0.001, -8.955, 12.972], [1.521, -0.908, 12.883], [9.314, -3.571, 12.877], [6.251, -3.607, 12.894], [3.129, -8.93, 12.883], [7.07, -8.03, 15.135], [14.657, -15.24, 15.155], [10.735, -9.187, 15.015], [6.286, -12.68, 15.036], [12.969, -10.372, 15.07], [8.788, -12.88, 15.04], [15.445, -10.596, 15.066], [11.013, -14.09, 15.046], [8.308, -10.293, 15.195], [4.656, -14.998, 15.172], [10.878, -11.629, 15.676], [7.386, -15.039, 15.244], [13.441, -12.964, 15.193], [9.691, -16.281, 15.242], [16.307, -12.979, 15.25], [12.416, -16.337, 15.183], [6.837, -10.568, 17.517], [14.002, -16.966, 17.383], [9.388, -11.204, 17.638], [5.888, -14.952, 17.532], [12.378, -12.023, 17.643], [8.556, -15.633, 17.584], [14.932, -12.617, 17.514], [11.223, -16.302, 17.545], [8.678, -8.65, 17.488], [4.991, -12.395, 17.486], [11.395, -9.416, 17.522], [7.665, -13.083, 17.43], [14.099, -10.088, 17.456], [10.37, -13.742, 17.545], [16.795, -10.747, 17.484], [13.101, -14.523, 17.486], [7.412, -7.929, 19.77], [14.587, -14.311, 19.77], [10.127, -8.601, 19.77], [6.442, -12.296, 19.77], [12.842, -9.273, 19.77], [9.157, -12.968, 19.77], [15.557, -9.945, 19.77], [11.872, -13.639, 19.77], [8.284, -10.448, 19.77], [4.6, -14.143, 19.77], [10.999, -11.12, 19.77], [7.315, -14.815, 19.77], [13.714, -11.792, 19.77], [10.03, -15.487, 19.77], [16.429, -12.464, 19.77], [12.745, -16.158, 19.77], [7.03, -9.647, 21.986], [14.206, -16.029, 21.986], [9.745, -10.319, 21.986], [6.061, -14.014, 21.986], [12.46, -10.991, 21.986], [8.776, -14.686, 21.986], [15.175, -11.662, 21.986], [11.49, -15.357, 21.986], [8.873, -7.8, 21.986], [5.188, -11.495, 21.986], [11.588, -8.472, 21.986], [7.903, -12.166, 21.986], [14.302, -9.143, 21.986], [10.618, -12.838, 21.986], [17.018, -9.815, 21.986], [13.333, -13.51, 21.986]]}, "work_of_adhesion_is_capped": "The calculated work to part is larger than the metal's own work of cohesion, so the work of adhesion is the latter. The work to part is the interface's, and a margin of under about 0.1 J/m² doesn't settle which would break first.", "run_times": ["search of a film's placings with PET-MAD (136 atoms): 86 s on 16 vCPUs (Intel Xeon).", "r²SCAN+rVV10 relaxation of a slab, 5 runs (64 to 136 atoms): 107 to 1,709 s each on 16 vCPUs (AMD EPYC, Intel Xeon)."]}